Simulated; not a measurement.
{"formula": "Sr2HfO4", "space_group": "I4/mmm", "property": "electronic permittivity and Born charges", "method": {"name": "HSE06 perturbation theory, with the ions held, on the structure from r²SCAN", "program": "dft", "known_error": "In our tests of HSE06 on 19 crystals without moments, the electronic permittivity was typically 2% from the measured one, and at worst 35% too low."}, "notes": ["The indices and the reflectance, at normal incidence, hold well below the gap and above the vibrations, and the polarisability is by Clausius and Mossotti's relation. A single permittivity is a mean over directions, and the single index and the reflectance follow from the mean electronic permittivity. The principal indices are listed lowest first, and the birefringence is their spread.", "Tensors have x along a and y in the plane of a and b, and a Born tensor is that of the atom at its site's listed position, with a row for each direction of the field. An element's sites are numbered in the structure's order.", "The structure's stability wasn't tested in HSE06.", "The values leave out spin–orbit coupling.", "The remaining notes are on the crystal's structure and ground state.", "The gap in r²SCAN is typically 20 to 30% too narrow, by our tests."], "caution": "The crystal's structure or ground state is in some doubt; see the notes after the results.", "values": {"electronic_permittivity": 3.62, "refractive_index": 1.9, "principal_refractive_indices": [1.896, 1.896, 1.916], "birefringence": 0.019, "reflectance_below_the_gap": 0.097, "electronic_polarisability_Å3_per_formula_unit": 11.9, "electronic_permittivity_tensor": [[3.6, 0, 0], [0, 3.6, 0], [0, 0, 3.67]], "born_charges_e": [{"site": "Sr", "mean": 2.46, "tensor": [[2.33, 0, 0], [0, 2.33, 0], [0, 0, 2.73]]}, {"site": "Hf", "mean": 5.3, "tensor": [[5.48, 0, 0], [0, 5.48, 0], [0, 0, 4.95]]}, {"site": "O1", "mean": -2.65, "tensor": [[-1.87, 0, 0], [0, -4.41, 0], [0, 0, -1.68]]}, {"site": "O2", "mean": -2.46, "tensor": [[-1.93, 0, 0], [0, -1.93, 0], [0, 0, -3.52]]}]}, "structure": {"cell": {"a": 4.09, "c": 12.745}, "sites": [["Sr", "4e", 0, 0, 0.3526], ["Hf", "2a", 0, 0, 0], ["O", "4c", 0, 0.5, 0], ["O", "4e", 0, 0, 0.1643]], "relaxed_in": "r²SCAN", "starting_structure": "a calculated one from the Materials Project"}, "ground_state": {"method": "r²SCAN", "program": "dft", "energy_above_hull_meV_per_atom": 25, "magnetic_order": "none"}, "notes_on_the_results": {"notes": ["The field's first k-mesh was too coarse, so HSE06's response is from a finer one.", "The remaining notes are on the crystal's structure and ground state.", "Another structure of this formula, one from the Materials Project in space group P4_2/ncm, lies 13 meV per atom below the crystal."]}, "run_times": {"this_property": ["HSE06 single point (7 atoms, 32 k-points): 6 s on 16 vCPUs (AMD EPYC).", "HSE06 DFPT permittivity and Born charges with their ground state, 2 runs (7 atoms): 93 s (32 k-points) and 1.7 h (147 k-points) on 16 vCPUs (AMD EPYC).", "Together these used 27 vCPU-hours."]}}